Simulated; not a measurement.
{"material": "amorphous SiO₂/largely crystalline HfO₂ with an oxide layer of 75% Sr and 25% Nb", "family": "dipole layers between amorphous silica and largely crystalline hafnia", "design": {"dopant": "Nb", "codopant": "Sr", "share": 75}, "added_cations_1e14_per_cm2": {"Nb": 1.81, "Sr": 5.44}, "method": "Learned potentials made this structure. NEP89 quenched the two films, and PET-MAD relaxed them, and then, with every mass set to 25 u, melted the middle of the stack at 5000 K, held it at 3200 K for 4.5 ps, cooled it to 1400 K in 9 ps and then to 100 K, and relaxed it. r²SCAN at 500 eV (PAW, Γ point, dipole correction) then relaxed it for up to 12 steps, towards 0.12 eV/Å. Atoms tagged 0 stayed where the potentials put them, and those tagged 2 moved as one body. The undoped stacks' and crystalline oxides' values were calculated beforehand in the DFT code, with the same PAW files. A threshold shift is the vacuum step of a blank, which is the same stack with a layer of HfO₂, less this stack's.", "check_against_measurements": "This method missed its check: for six elements, differences between mean shifts were 0.32 V off, where 0.25 was allowed and predicting no change gives 0.44. That supports a large change's direction, and not its size. The other quantities are unchecked. No measured shift was compared for Nb. Measured with Sr alone, in other stacks: the most negative of five caps of unknown dose (Kirsch et al., Applied Physics Letters, 2008), whose shifts were 0.25 to 0.6 V in size (Sivasubramani et al., VLSI Symposium 2007).", "limits": "There is no silicon channel, gate metal or fixed charge, and the layer was put at the interface by hand. The potentials have no explicit long-range electrostatics. PET-MAD's energies favour large dipoles more than r²SCAN's do, so it probably exaggerates differences between layers. The slab's free faces can set its gap. The melt's height is fixed by an assumed volume for each oxide, which the added thickness mostly repeats.", "note": "This is one small glass. Its step scatters from glass to glass by 0.6 to 1.2 V, depending on the layer, so only the mean of many is a prediction. A state's shares are as the DFT code divides it among the atoms, and another division would give other shares.", "zero_of_the_shifts": "The blank only adds HfO₂ to HfO₂, which should shift nothing, yet its vacuum step lies 0.26 ± 0.05 V from that of the stack with no layer, for an unknown cause. So the zero of these shifts is unsure by about that much, and those from the blank were mostly more negative than the measured ones.", "threshold_shift_of_all_cells_V": {"mean": -0.974, "standard_error": 0.083, "cells": 128, "mean_from_the_stack_with_no_layer": -0.709}, "r2SCAN": {"vacuum_step_hafnia_less_silica_eV": -1.481, "slab_gap_eV": 2.702, "highest_filled_state_shares": {"O": 0.94, "Si": 0.05, "Hf": 0.0, "Sr": 0.02, "Nb": 0.0}, "lowest_empty_state_shares": {"O": 0.3, "Si": 0.0, "Hf": 0.04, "Sr": 0.01, "Nb": 0.65}, "threshold_shift_V": 0.142, "largest_force_left_eV_per_angstrom": 0.182, "dopants": {"Nb": {"effective_coordination_number": 5.46, "oxygen_bond_angstrom": 1.988, "share_of_its_oxygens_on_Si": 0.08, "share_of_its_oxygens_on_Hf": 0.75}, "Sr": {"effective_coordination_number": 4.78, "oxygen_bond_angstrom": 2.511, "share_of_its_oxygens_on_Si": 0.54, "share_of_its_oxygens_on_Hf": 0.46}}, "Si_O_Si_bridges": 43, "oxygens_on_one_Si": 10, "O_O_bonds": 0}, "structure_from_the_learned_potentials": {"cell_angstrom": [10.5, 10.5, 30.0], "elements": "O Si O O O O Si O O O Si O O O Si O O Si O Si O Si O O O Si O Si Si O Si Si O O O O Si O O O O O Si O O O O O Si Si Si Si O O O O O O O O Si O O Si Si Si O O Si O Si O Hf O O O Hf Hf Hf O O O Hf Hf O O O Hf Hf O O Hf O O O O Hf O O Hf Hf Hf O O O O O O Hf O Hf O O O O O Hf O Hf Hf O Hf O Hf O O O O O O Hf O Hf O O O O O Hf Hf O O O O O Sr Sr O Sr Nb O Sr O O Sr O O Sr Nb O O O O", "tags": "1010111101100101101110101000101111011100001000010010101001000001011011002222222111221221121211111221122211222111212121212121212122112212121112111111111111111111111", "positions_angstrom": [[3.422, 8.278, 14.034], [9.276, 6.598, 9.102], [1.378, 10.088, 10.781], [2.996, 5.014, 5.385], [7.706, 2.489, 11.27], [6.651, 4.081, 18.863], [9.806, 4.538, 13.932], [9.512, 0.749, 10.151], [1.563, 6.036, 7.116], [9.006, 6.294, 10.668], [0.288, 0.735, 11.146], [9.256, 2.443, 7.669], [2.486, 1.594, 9.109], [6.484, 1.969, 13.631], [8.118, 1.306, 7.558], [10.053, 0.503, 12.605], [2.17, 6.204, 12.938], [5.619, 5.34, 8.656], [3.865, 0.247, 11.695], [2.997, 9.778, 10.753], [9.914, 4.706, 15.517], [3.418, 9.474, 7.639], [3.5, 3.804, 13.379], [8.483, 7.932, 8.584], [4.704, 6.475, 12.588], [4.455, 5.193, 6.088], [5.246, 6.572, 5.725], [1.819, 4.564, 6.452], [3.303, 7.314, 12.677], [4.248, 5.209, 7.746], [2.205, 9.235, 14.723], [1.772, 2.907, 9.896], [3.15, 8.233, 11.372], [0.763, 4.1, 13.391], [0.328, 7.123, 9.048], [7.096, 6.949, 12.161], [9.978, 9.587, 13.393], [2.905, 3.881, 10.367], [0.644, 3.569, 8.956], [4.739, 2.2, 7.802], [10.146, 8.079, 6.674], [4.772, 8.794, 7.063], [8.731, 6.939, 12.119], [6.522, 4.073, 8.137], [7.016, 1.912, 6.524], [3.622, 9.763, 9.242], [6.17, 6.789, 8.184], [7.172, 10.409, 11.294], [5.922, 2.996, 7.046], [5.887, 7.631, 6.81], [7.919, 1.02, 10.47], [8.675, 8.676, 7.158], [1.068, 9.249, 13.567], [8.685, 10.321, 7.207], [1.018, 2.169, 11.156], [0.257, 4.085, 6.349], [2.465, 3.141, 6.974], [9.279, 5.964, 13.318], [2.119, 8.528, 7.492], [7.323, 1.287, 8.973], [10.026, 3.853, 7.803], [3.101, 0.407, 6.906], [5.366, 3.873, 5.786], [5.971, 5.804, 11.844], [0.922, 7.451, 7.555], [7.344, 2.998, 12.761], [6.438, 4.4, 12.57], [9.201, 5.213, 8.203], [2.254, 4.735, 13.685], [5.634, 5.396, 10.298], [3.167, 1.871, 7.654], [7.318, 8.254, 6.32], [9.714, 2.406, 23.086], [8.359, 9.41, 24.546], [3.108, 5.906, 24.556], [8.359, 5.906, 24.547], [9.727, 5.905, 23.079], [7.058, 4.153, 24.185], [9.727, 9.407, 23.077], [5.192, 5.791, 17.237], [3.809, 1.237, 18.802], [6.943, 9.332, 20.658], [1.812, 7.656, 24.186], [7.064, 7.656, 24.177], [1.684, 5.844, 20.647], [8.3, 0.67, 22.596], [5.909, 2.408, 24.614], [0.114, 2.289, 19.179], [8.042, 7.617, 20.403], [3.051, 4.148, 22.605], [2.368, 5.041, 15.317], [1.804, 0.658, 24.193], [9.418, 5.972, 20.936], [4.189, 9.489, 20.751], [6.908, 5.885, 20.54], [1.66, 9.434, 20.877], [5.445, 9.251, 19.121], [0.657, 2.406, 24.615], [5.58, 4.154, 22.801], [5.466, 2.445, 19.339], [2.812, 4.111, 20.478], [4.475, 5.906, 23.083], [0.331, 4.154, 22.803], [5.919, 5.911, 24.606], [4.356, 9.632, 17.411], [9.417, 2.347, 20.882], [3.063, 7.658, 22.601], [5.578, 0.66, 22.801], [4.462, 2.408, 23.092], [1.625, 2.398, 20.693], [2.728, 0.697, 20.491], [4.215, 5.839, 20.924], [5.92, 9.405, 24.607], [6.417, 0.63, 18.969], [5.59, 7.658, 22.789], [1.469, 7.786, 19.0], [7.057, 0.659, 24.184], [6.919, 2.4, 20.749], [4.474, 9.408, 23.085], [0.232, 9.392, 19.422], [3.1, 2.409, 24.574], [2.813, 7.636, 20.538], [8.301, 4.147, 22.597], [8.066, 4.151, 20.463], [0.667, 5.91, 24.61], [0.779, 5.932, 17.313], [3.108, 9.409, 24.557], [2.707, 2.576, 16.552], [0.331, 0.66, 22.802], [3.05, 0.67, 22.606], [1.12, 4.005, 16.694], [4.171, 7.46, 19.066], [1.806, 4.153, 24.192], [8.351, 2.408, 24.565], [9.444, 9.37, 20.955], [0.341, 7.657, 22.792], [9.293, 0.538, 18.931], [8.314, 7.658, 22.592], [7.963, 0.61, 20.467], [0.227, 5.908, 19.247], [1.323, 0.547, 18.924], [0.667, 9.404, 24.608], [4.211, 2.402, 20.976], [9.451, 7.673, 18.849], [9.326, 8.393, 12.458], [3.062, 7.154, 16.956], [5.748, 10.062, 12.982], [2.985, 0.094, 15.17], [8.727, 1.481, 15.721], [3.722, 0.933, 16.829], [6.634, 7.618, 18.796], [4.666, 3.901, 15.53], [8.705, 3.365, 13.618], [1.46, 3.987, 18.765], [4.423, 2.62, 11.487], [4.181, 4.152, 19.007], [1.48, 8.55, 15.972], [9.879, 7.371, 16.046], [5.456, 5.805, 19.063], [9.171, 9.721, 14.78], [5.308, 1.733, 16.508], [10.409, 2.445, 17.098], [9.476, 4.211, 19.051]]}, "structure_after_r2SCAN": {"cell_angstrom": [10.5, 10.5, 30.0], "elements": "O Si O O O O Si O O O Si O O O Si O O Si O Si O Si O O O Si O Si Si O Si Si O O O O Si O O O O O Si O O O O O Si Si Si Si O O O O O O O O Si O O Si Si Si O O Si O Si O Hf O O O Hf Hf Hf O O O Hf Hf O O O Hf Hf O O Hf O O O O Hf O O Hf Hf Hf O O O O O O Hf O Hf O O O O O Hf O Hf Hf O Hf O Hf O O O O O O Hf O Hf O O O O O Hf Hf O O O O O Sr Sr O Sr Nb O Sr O O Sr O O Sr Nb O O O O", "tags": "1010111101100101101110101000101111011100001000010010101001000001011011002222222111221221121211111221122211222111212121212121212122112212121112111111111111111111111", "positions_angstrom": [[3.386, 7.894, 14.016], [9.276, 6.598, 9.102], [1.349, 9.924, 10.738], [2.996, 5.014, 5.385], [7.7, 2.337, 11.211], [7.063, 3.619, 18.408], [9.966, 4.254, 13.725], [9.393, 0.415, 10.194], [1.563, 6.036, 7.116], [9.015, 6.201, 10.632], [0.213, 0.521, 11.126], [9.256, 2.443, 7.669], [2.486, 1.594, 9.109], [6.439, 1.88, 13.56], [8.118, 1.306, 7.558], [10.092, 0.29, 12.634], [2.26, 5.909, 12.629], [5.619, 5.34, 8.656], [3.777, 0.197, 11.684], [2.976, 9.682, 10.747], [10.179, 4.376, 15.302], [3.418, 9.474, 7.639], [3.67, 3.467, 12.972], [8.483, 7.932, 8.584], [4.782, 6.338, 12.569], [4.455, 5.193, 6.088], [5.246, 6.572, 5.725], [1.819, 4.564, 6.452], [3.341, 7.091, 12.562], [4.248, 5.209, 7.746], [2.291, 8.982, 14.674], [1.685, 2.832, 9.932], [3.215, 8.139, 11.353], [0.889, 3.807, 13.096], [0.328, 7.123, 9.048], [7.186, 6.76, 12.223], [10.033, 9.375, 13.415], [2.796, 3.792, 10.465], [0.644, 3.569, 8.956], [4.739, 2.2, 7.802], [10.146, 8.079, 6.674], [4.772, 8.794, 7.063], [8.81, 6.762, 12.122], [6.522, 4.073, 8.137], [7.016, 1.912, 6.524], [3.622, 9.763, 9.242], [6.17, 6.789, 8.184], [6.923, 10.333, 11.229], [5.922, 2.996, 7.046], [5.887, 7.631, 6.81], [7.835, 0.854, 10.459], [8.675, 8.676, 7.158], [1.117, 8.998, 13.567], [8.685, 10.321, 7.207], [0.828, 1.997, 11.04], [0.257, 4.085, 6.349], [2.465, 3.141, 6.974], [9.465, 5.759, 13.233], [2.119, 8.528, 7.492], [7.323, 1.287, 8.973], [10.026, 3.853, 7.803], [3.101, 0.407, 6.906], [5.366, 3.873, 5.786], [6.042, 5.666, 11.842], [0.922, 7.451, 7.555], [7.378, 2.847, 12.702], [6.49, 4.257, 12.529], [9.201, 5.213, 8.203], [2.42, 4.395, 13.284], [5.659, 5.33, 10.285], [3.167, 1.871, 7.654], [7.318, 8.254, 6.32], [10.102, 1.935, 22.656], [8.747, 8.939, 24.117], [3.496, 5.435, 24.126], [8.746, 5.434, 24.118], [10.115, 5.434, 22.649], [7.445, 3.682, 23.755], [10.114, 8.936, 22.648], [5.585, 5.352, 16.798], [4.194, 0.727, 18.457], [7.311, 8.883, 20.221], [2.2, 7.184, 23.756], [7.452, 7.185, 23.748], [2.1, 5.369, 20.278], [8.688, 0.199, 22.166], [6.297, 1.937, 24.184], [0.536, 1.855, 18.795], [8.428, 7.172, 19.968], [3.438, 3.677, 22.175], [2.622, 4.646, 14.929], [2.192, 0.187, 23.763], [9.798, 5.525, 20.524], [4.576, 9.015, 20.315], [7.301, 5.431, 20.075], [2.037, 8.968, 20.459], [5.829, 8.794, 18.659], [1.044, 1.935, 24.186], [5.967, 3.682, 22.371], [5.866, 1.99, 18.857], [3.22, 3.64, 20.056], [4.862, 5.435, 22.654], [0.719, 3.682, 22.373], [6.307, 5.44, 24.176], [4.842, 9.247, 16.912], [9.8, 1.861, 20.461], [3.451, 7.187, 22.172], [5.966, 0.189, 22.372], [4.85, 1.936, 22.663], [2.025, 1.943, 20.31], [3.098, 0.225, 20.112], [4.626, 5.393, 20.472], [6.308, 8.934, 24.178], [6.885, 0.17, 18.465], [5.977, 7.187, 22.36], [1.853, 7.291, 18.648], [7.445, 0.188, 23.755], [7.301, 1.928, 20.281], [4.862, 8.937, 22.656], [0.651, 8.921, 18.967], [3.488, 1.938, 24.144], [3.229, 7.172, 20.114], [8.689, 3.676, 22.167], [8.44, 3.69, 20.033], [1.055, 5.438, 24.18], [1.168, 5.522, 16.962], [3.496, 8.938, 24.128], [3.046, 2.178, 16.224], [0.718, 0.189, 22.372], [3.437, 0.199, 22.177], [1.406, 3.608, 16.302], [4.549, 7.022, 18.594], [2.194, 3.682, 23.762], [8.739, 1.937, 24.135], [9.835, 8.923, 20.501], [0.729, 7.186, 22.363], [9.656, 0.088, 18.464], [8.702, 7.187, 22.162], [8.356, 0.142, 20.039], [0.643, 5.446, 18.889], [1.71, 0.104, 18.528], [1.054, 8.932, 24.179], [4.616, 1.946, 20.542], [9.828, 7.216, 18.43], [9.381, 8.223, 12.44], [3.374, 6.735, 16.483], [5.588, 10.028, 13.045], [3.234, -0.214, 14.9], [8.708, 0.803, 16.24], [4.069, 0.59, 16.526], [7.03, 7.181, 18.349], [4.981, 3.506, 15.02], [8.772, 3.201, 13.442], [1.842, 3.547, 18.385], [4.579, 2.404, 10.988], [4.582, 3.692, 18.574], [1.656, 8.392, 16.019], [10.084, 6.944, 15.817], [5.844, 5.351, 18.607], [9.27, 9.389, 14.826], [5.674, 1.473, 16.371], [10.737, 2.019, 16.764], [9.863, 3.761, 18.663]]}, "run_times": ["melt and quench of 2 cells with the learned potential PET-MAD, 64 runs (163 atoms): 3,030 to 8,620 s each on 4 vCPUs (AMD EPYC, Intel Xeon).", "r²SCAN relaxation, 128 runs (163 atoms): 146 to 1,236 s each on 16 vCPUs (AMD EPYC, Intel Xeon).", "HSE06 single point, 4 runs (163 atoms): 432 to 804 s each on 16 vCPUs (AMD EPYC)."]}